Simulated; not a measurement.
{"formula": "FeNiZn2", "space_group": "P4/mmm", "property": "orbital make-up of the electronic states", "method": {"name": "r²SCAN, with Löwdin's projections of the states", "program": "our DFT code", "known_error": "In our tests on 61 crystals, our DFT code and VASP agreed within 0.05 eV on a centre and 1 point on a share nine times in ten, but another choice of orbitals often changes a share by 10 to 60% of itself, and typically moves a centre by 0.1 eV, or by 0.3 for an early metal's d and 0.7 for a metal's p."}, "notes": ["Our DFT code projects the states on free atoms' orbitals, made orthogonal by Löwdin's method, and our own script averages over energy, so counts and shares are approximate.", "A shell's centre is the mean energy of the middle 80% of its filled states, over all its element's atoms, and its marks are the means around their 10% and 90% points. Its count includes its share of the bonds, so a formally empty shell has one too.", "In our tests against measurement (in arXiv:1505.05245 and arXiv:2007.11150), r²SCAN put the d states of Zn and Cd 1.6 to 3.2 eV too high.", "Energies are from the Fermi level, and states are counted down to −12 eV, or −17 for Zn 3d. A shell may have gaps between its marks, so its centre is a mean and needn't be a level. Weight in a distant band can pull a mark far out, and the centre too.", "Densities of states are of both spins, and are converged to about 5%, except beside narrow peaks and in dips. Those at the Fermi level are averaged over about 0.1 eV, so beside a steep edge they take in its tail.", "The rest of the states lies in shells that aren't named, such as most elements' outer s, or in no orbital, as between the atoms. Most metals' empty p shells aren't projected on, so their neighbours' counts and shares take in part of that weight.", "The remaining notes are on the crystal's structure and ground state.", "r²SCAN puts the magnetic metals Cr, Fe and Co too low in energy beside many of their compounds, so one that has been made can seem unstable, most of all where that element is among its competing phases.", "r²SCAN can give a metal moments that are too large, or that the real one lacks, and can choose the wrong order."], "caution": "The crystal's structure or ground state is in some doubt; see the notes after the results.", "structure": {"cell": {"a": 2.613, "c": 7.096}, "sites": [["Fe", "1a", 0, 0, 0], ["Ni", "1b", 0, 0, 0.5], ["Zn", "2h", 0.5, 0.5, 0.264]], "relaxed_in": "r²SCAN", "starting_structure": "a calculated one from the Alexandria database"}, "values": {"filled_shells": {"Fe 3d": {"electrons_per_atom": 6.9, "centre_eV": -2.72, "lower_mark_eV": -4.6, "upper_mark_eV": -0.8}, "Ni 3d": {"electrons_per_atom": 9.1, "centre_eV": -1.76, "lower_mark_eV": -3.3, "upper_mark_eV": -0.8}, "Zn 3d": {"electrons_per_atom": 10.0, "centre_eV": -7.53, "lower_mark_eV": -8.1, "upper_mark_eV": -6.9}}, "states_at_the_fermi_level_per_eV_per_atom": 0.41, "mean_states_per_eV_per_atom_in_ranges_from_the_fermi_level": {"−1.5 to 0 eV": 1.04, "−0.3 to 0 eV": 0.5, "0 to 0.3 eV": 0.41, "0 to 1.5 eV": 0.49}, "shares_at_the_fermi_level_percent": {"Fe 3d": 40, "Ni 3d": 28, "Zn 3d": 1, "the rest": 31}, "states_at_the_fermi_level_per_eV_per_atom_of_its_element": {"Fe 3d": 0.65, "Ni 3d": 0.46, "Zn 3d": 0.012}}, "ground_state": {"method": "r²SCAN", "program": "our DFT code", "energy_above_hull_meV_per_atom": 57, "magnetic_order": "ferromagnetic", "kind_of_order_is_decided_in_this_method": false}, "notes_on_the_results": {"notes": ["Within 1.5 eV of the Fermi level the density of states, per eV and atom and averaged over about 0.1 eV, is highest (1.87) at −1.15 eV. Within 1.5 eV of the Fermi level it is lowest (0.38) at +0.95 eV.", "The remaining notes are on the crystal's structure and ground state.", "The magnetic order is undecided, since the lowest states are too close to rank with confidence."]}, "run_times": {"this_property": ["Our DFT code, r²SCAN single point with density of states (4 atoms, 980 k-points, 6,250-point k-mesh for the density of states, spin-polarised): 45 s on 4 vCPUs (AMD EPYC)."]}}